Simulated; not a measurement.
{"formula": "Ba3ZnO4", "space_group": "R-3c", "property": "effective masses", "method": {"name": "r²SCAN without spin–orbit coupling or phonons, as the bare bands' conductivity masses, averaged over each edge's carriers at 300 K", "program": "The DFT code and BoltzTraP2 26.3.1", "known_error": "In our tests against HSE06 with spin–orbit coupling, r²SCAN's mean masses were 8% off for the electrons of 12 semiconductors and 13% off for the holes of nine, which were mostly too light."}, "notes": ["A carrier's mass is the harmonic mean over directions.", "The distance to the next band is the least at one k-point, among the states within 0.1 eV of the edge.", "Coordinates of k are in the reciprocal axes of the conventional cell.", "The remaining notes are on the crystal's structure and ground state.", "The gap in r²SCAN is typically 20 to 30% too narrow, by our tests."], "values": {"electron_mass_mₑ": 0.98, "electron_masses_by_direction_mₑ": {"in the ab plane": 0.88, "along c": 1.3}, "electron_density_of_states_mass_mₑ": 1.6, "effective_density_of_conduction_states_at_300_K_per_cm3": 5.1e+19, "conduction_bottom_at": "near k = (0, 0, 0.67)", "distance_to_the_next_conduction_band_eV": 0.54, "hole_mass_mₑ": 1.7, "hole_masses_by_direction_mₑ": {"in the ab plane": 1.4, "along c": 3.0}, "hole_density_of_states_mass_mₑ": 3.8, "effective_density_of_valence_states_at_300_K_per_cm3": 1.9e+20, "valence_top_at": "Γ", "distance_to_the_next_valence_band_eV": 0.0}, "structure": {"cell": {"a": 7.905, "c": 16.531}, "sites": [["Ba", "18e", 0.4118, 0, 0.25], ["Zn", "6a", 0, 0, 0.25], ["O", "6b", 0, 0, 0], ["O", "18e", 0.7624, 0, 0.25]], "relaxed_in": "r²SCAN", "starting_structure": "a calculated one, made by putting other elements into a structure from the Materials Project or the Crystallography Open Database and relaxing it with the learned potential PET-OMat"}, "ground_state": {"method": "r²SCAN", "program": "dft", "energy_above_hull_meV_per_atom": 27, "magnetic_order": "none"}, "notes_on_the_results": {"notes": ["Two bands meet at the valence top."]}, "run_times": {"this_property": ["r²SCAN single point with band energies, 2 runs (16 atoms, 50 k-points): 5 s (bands at 1 k-point) and 9 s (bands at 31 k-points) on 4 vCPUs (AMD EPYC).", "r²SCAN single point with band energies, 4 runs (16 atoms, 50 k-points): from 9 s (bands at 163 k-points) to 39 s (bands at 320 k-points) on 16 vCPUs (AMD EPYC), summing to 1.7 min.", "BoltzTraP2, band interpolation and Boltzmann transport (16 atoms, 6 bands, 254 irreducible k-points): 5 s on 4 vCPUs (Intel Xeon).", "Together these used 28 vCPU-minutes."]}}